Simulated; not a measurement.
{"formula": "NiO", "space_group": "Fm-3m", "property": "relaxed structure and ground state", "method": {"name": "vdW-DF-cx", "program": "VASP 6.6.1", "in_general": "The crystal is relaxed with density functional theory in VASP, a plane-wave PAW code, using vdW-DF-cx, a nonlocal van der Waals functional, with spin. DFT starts from a learned potential's guess (PET-MAD or PET-OMat) where that lies near the starting structure, and from the starting structure too where the guess goes far. A few collinear magnetic orders are tried wherever a moment survives, and the relaxation keeps the starting symmetry unless such an order lowers it. All this is at 0 K, for perfectly ordered crystals, without zero-point energy, spin–orbit coupling or a Hubbard U. VASP gives the energies, forces and stresses, and our own optimiser moves the atoms and the cell, with the stress corrected for the finite cutoff.", "caveats": ["This functional's exchange is a GGA's, which makes a magnetic insulator's gap far too narrow, or closes it. In our test rev-vdW-DF2 gave NiCl₂ 1.0 eV, where HSE06 gave 4.2."]}, "notes": ["This functional's exchange is a GGA's, which makes a magnetic insulator's gap far too narrow, or closes it. In our test rev-vdW-DF2 gave NiCl₂ 1.0 eV, where HSE06 gave 4.2."], "values": {"volume_Å3_per_atom": 8.85, "density_g_per_cm3": 7.01, "formation_energy_eV_per_atom": -0.702, "band_gap_eV": 0.76, "least_direct_gap_eV": 0.98, "magnetic_order": "antiferromagnetic", "net_spin_moment_μB_per_formula_unit": 0.0, "largest_atomic_spin_moment_μB": 1.3}, "structure": {"cell": {"a": 4.137}, "sites": [["Ni", "4a", 0, 0, 0], ["O", "4b", 0.5, 0.5, 0.5]], "relaxed_in": "vdW-DF-cx", "starting_structure": "a measured one from the Crystallography Open Database", "before_relaxation": {"space_group": "Fm-3m", "cell": {"a": 4.177}, "sites": [["Ni", "4a", 0, 0, 0], ["O", "4b", 0.5, 0.5, 0.5]]}}, "measured": ["Measured at an unlisted temperature: a = 4.177 Å (Malingowski et al., Inorganic Chemistry, 2012; COD 4329325). The relaxed volume is 2.9% smaller."], "notes_on_the_results": {"notes": ["Relaxed NiO: space group Fm-3m, 2 atoms in the primitive cell, 8.85 Å³ per atom, 7.01 g/cm³", "Neighbours: Ni has 6 O at 2.07 Å [NiO₆ octahedron]. O has 6 Ni at 2.07 Å. The shortest Ni–Ni distance is 2.93 Å.", "Formation energy: −0.702 eV per atom, from ferromagnetic fcc Ni (space group Fm-3m) and O₂ molecules.", "Magnetism: antiferromagnetic, with no net moment. Spins are opposed in half of the Ni–Ni pairs at 2.93 Å and in all at 4.14 Å. The spins form alternating (111) layers, 2.4 Å apart. The pairs that O bridges at over 140° are Ni–O–Ni at 4.14 Å (180°), all opposed. The moments within atomic spheres, whose radii are about 0.4 of each atom's shortest bond and so grow with it, are Ni ±1.30 μB.", "This is the lowest state found from six collinear starts. On the structure relaxed from parallel spins, rougher runs with fewer k-points give the states these energies in meV per Ni, by the share of Ni–Ni pairs that are opposed: this order (half at 2.93 Å and all at 4.14 Å), −267; 1/3 at 2.93 Å and 1/3 at 4.14 Å, −76; 2/3 at 2.93 Å and 1/3 at 4.14 Å, −53; parallel, 0. With each relaxed and with the full k-points, this state lies 264 meV per Ni below parallel spins. The list leaves out further states, from +25 up. In the list, the states at −76, −53 and 0 are metals.", "This order strains the crystal by up to 0.4%, which is averaged out in the structure above.", "Band gap (vdW-DF-cx): 0.76 eV, indirect. The least direct gap is 0.98 eV. That is in the zone of the magnetic cell, which is twice as large as the crystal's primitive cell and folds its bands."]}, "run_times": {"this_calculation": ["VASP, vdW-DF-cx single point, 10 runs: from 10 s (2 atoms, 9×9×9 k-mesh, light settings) to 70 s (8 atoms, 256 k-points, spin-polarised, light settings) on 16 vCPUs, summing to 5.4 min.", "The learned potential PET-OMat, finite-difference Hessian to precondition DFT's relaxation, 3 runs: from 5 s (2 atoms) to 14 s (4 atoms) on 4 vCPUs, summing to 25 s.", "VASP, vdW-DF-cx relaxation, 3 runs (spin-polarised): from 96 s (2 atoms, 14×14×14 k-mesh, 4 steps) to 2.1 min (2 atoms, 18×18×18 k-mesh, 3 steps) on 16 vCPUs, summing to 5.6 min.", "VASP, vdW-DF-cx single point with band energies (4 atoms, 500 k-points, bands at 347 k-points, spin-polarised): 88 s on 16 vCPUs (AMD EPYC).", "Together these used 3.4 vCPU-hours."]}}